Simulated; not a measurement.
{"formula": "Bi7Ru3O18", "space_group": "Cm", "property": "band gap", "method": {"name": "HSE06, without phonons or spin–orbit coupling", "program": "dft", "known_error": "In our one test on a magnet of a 4d or 5d metal HSE06's gap was about 2 eV wider than the measured one, and in 44 magnetic insulators of 3d metals it missed by 0.7 eV on average."}, "notes": ["Spin–orbit coupling, which is left out, may change this gap.", "Coordinates of k are in the reciprocal axes of the conventional cell.", "The remaining notes are on the crystal's structure and ground state.", "The magnetic orders were compared without spin–orbit coupling, which is strong on Ru, and can change which is lowest.", "r²SCAN can choose the wrong magnetic order, or give one to a crystal that really has none."], "caution": "Some of these results are doubtful; see the notes after them.", "structure": {"cell": {"a": 31.946, "b": 7.48, "c": 6.544, "beta": 95.2}, "sites": [["Bi", "2a", 0, 0, 0], ["Bi", "2a", 0.0891, 0, 0.6697], ["Bi", "2a", 0.1921, 0, 0.381], ["Bi", "2a", 0.2932, 0, 0.0451], ["Bi", "2a", 0.391, 0, 0.3603], ["Bi", "2a", 0.4784, 0, 0.9905], ["Bi", "2a", 0.5875, 0, 0.7567], ["Bi", "2a", 0.6753, 0, 0.3707], ["Bi", "2a", 0.7875, 0, 0.1315], ["Bi", "2a", 0.8959, 0, 0.264], ["Bi", "4b", 0.1996, 0.2497, 0.8543], ["Bi", "4b", 0.4925, 0.2448, 0.4945], ["Ru", "4b", 0.0842, 0.2508, 0.22], ["Ru", "4b", 0.2844, 0.2494, 0.582], ["Ru", "4b", 0.396, 0.2548, 0.7905], ["O", "2a", 0.0214, 0, 0.6609], ["O", "2a", 0.0702, 0, 0.281], ["O", "2a", 0.1721, 0, 0.6875], ["O", "2a", 0.2274, 0, 0.0305], ["O", "2a", 0.2684, 0, 0.6261], ["O", "2a", 0.4114, 0, 0.7271], ["O", "2a", 0.4557, 0, 0.3364], ["O", "2a", 0.5147, 0, 0.7128], ["O", "2a", 0.5965, 0, 0.1821], ["O", "2a", 0.6571, 0, 0.6886], ["O", "2a", 0.7229, 0, 0.1174], ["O", "2a", 0.7927, 0, 0.5278], ["O", "2a", 0.8859, 0, 0.8356], ["O", "2a", 0.961, 0, 0.267], ["O", "4b", 0.0222, 0.2892, 0.1695], ["O", "4b", 0.0729, 0.2876, 0.5144], ["O", "4b", 0.0875, 0.2085, 0.9364], ["O", "4b", 0.1438, 0.2122, 0.2936], ["O", "4b", 0.2215, 0.2857, 0.536], ["O", "4b", 0.2707, 0.2859, 0.8743], ["O", "4b", 0.2906, 0.211, 0.295], ["O", "4b", 0.3397, 0.2063, 0.6845], ["O", "4b", 0.3898, 0.2065, 0.0686], ["O", "4b", 0.409, 0.2863, 0.494], ["O", "4b", 0.4566, 0.2888, 0.8476]], "relaxed_in": "r²SCAN", "starting_structure": "a guess, made by putting other elements into another crystal's structure, and relaxing or resizing it with learned potentials"}, "values": {"band_gap_eV": 1.26, "gap_type": "indirect", "valence_top_at": "zone-boundary point k = (0.5, 0.5, −0.5)", "conduction_bottom_at": "Γ", "least_direct_gap_eV": 1.49, "least_direct_gap_at": "zone-boundary point k = (0.5, 0.5, 0)", "band_gap_with_spin_orbit_eV": null}, "ground_state": {"method": "r²SCAN", "program": "dft", "energy_above_hull_meV_per_atom": 0, "band_gap_eV": 0.38, "band_gap_with_spin_orbit_eV": 0.34, "magnetic_order": "antiferromagnetic"}, "notes_on_the_results": {"notes": ["HSE06 can hold up moments and open a false gap in a compound of a 4d or 5d metal that is really a metal, as many ruthenates and molybdates are.", "HSE06 with spin–orbit coupling isn't set up here for magnets. The change that the coupling makes in r²SCAN would leave a gap of 1.22 eV, but what it does to this partly filled shell there needn't hold in HSE06.", "The remaining notes are on the crystal's structure and ground state.", "The ground state's band edges weren't searched for again with spin–orbit coupling, so its gap with that may be too wide."]}, "run_times": {"this_property": ["HSE06 single point with band energies (56 atoms, 9 k-points, bands at 5 k-points, spin-polarised): 3.0 min on 32 vCPUs (AMD EPYC)."]}}